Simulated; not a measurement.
{"formula": "BaPbMnSe3", "space_group": "Cmcm", "property": "electric field gradients and quadrupole couplings", "method": {"name": "r²SCAN+rVV10", "program": "dft", "known_error": "In our tests on 74 crystals, none a known magnet or with a U, 83 quadrupole couplings lay typically 10% from the measured ones, but small ones can be far off, and in four salts with nearly degenerate d orbitals Fe's Mössbauer splittings were mostly 1.6 to 3 times too large."}, "notes": ["The gradients are for atoms at rest. Vzz is the tensor's principal value of largest size. A coupling is the size of eQVzz/h, for the isotope's tabulated quadrupole moment Q (Stone, IAEA, INDC(NDS)-0833, 2021). A site's number counts its element's sites in the structure's order.", "Spin–orbit coupling is left out, which can move the gradients at and beside Pb. In our tests it moved some heavy elements' by next to nothing, and Bi's in Bi₂Se₃ by over half.", "We haven't compared a gradient at Pb with measurement, so the known error doesn't cover it.", "The gradients are those of the magnetic state, whose order, uneven filling of the orbitals or slight distortion can give a site a gradient or an asymmetry that the structure's symmetry forbids. Where it makes a site's atoms differ, the largest is given. An NQR line leaves out the hyperfine field of that order, which would split it.", "The remaining notes are on the crystal's structure and ground state.", "Without spin–orbit coupling, the gap in r²SCAN+rVV10 of a compound of Pb, Bi or Po can be far wider than the real one, as it is in PbTe and Bi₂Te₃.", "With spin–orbit coupling a gap in r²SCAN+rVV10 is usually too narrow, so it needn't be nearer the real one than the gap without.", "r²SCAN+rVV10 can choose the wrong magnetic order, or give one to a crystal that really has none."], "caution": "Some of these results are doubtful; see the notes after them.", "structure": {"cell": {"a": 4.316, "b": 14.176, "c": 11.43}, "sites": [["Ba", "4c", 0, 0.2528, 0.25], ["Pb", "4a", 0, 0, 0], ["Mn", "4c", 0, 0.5337, 0.25], ["Se", "4c", 0, 0.9307, 0.25], ["Se", "8f", 0, 0.358, 0.5761]], "relaxed_in": "r²SCAN+rVV10", "starting_structure": "a calculated one from the Open Quantum Materials Database"}, "values": {"sites": {"Ba": {"Vzz_1e21_V_per_m2": -3.86, "asymmetry": 0.28, "isotope": "137Ba", "quadrupole_coupling_size_MHz": 22.0, "highest_NQR_line_MHz": 11.1}, "Pb": {"Vzz_1e21_V_per_m2": 4.04, "asymmetry": 0.31}, "Mn": {"Vzz_1e21_V_per_m2": -2.29, "asymmetry": 0.86, "Vzz_axis": "along c", "isotope": "55Mn", "quadrupole_coupling_size_MHz": 18.3, "highest_NQR_line_MHz": 4.95}, "Se1": {"Vzz_1e21_V_per_m2": -5.6, "asymmetry": 0.19}, "Se2": {"Vzz_1e21_V_per_m2": 2.57, "asymmetry": 0.1}}}, "ground_state": {"method": "r²SCAN+rVV10", "program": "dft", "energy_above_hull_meV_per_atom": 54, "magnetic_order": "antiferromagnetic"}, "notes_on_the_results": {"notes": ["By Löwdin's projections, Mn's d orbitals hold 5.39 electrons, and dxy + dx²−y² − (dxz + dyz)/2 − dz² is −0.03, with z along the axis of Vzz. These counts move charge from anions to cations, so they compare only between sites with like neighbours, and to about 0.03 electron. A positive imbalance makes Vzz more positive, but uneven p orbitals, which aren't counted, often outweigh it.", "Where the asymmetry is near 1, Vzz's sign and axis say little.", "The remaining notes are on the crystal's structure and ground state.", "The ground state's band edges weren't searched for again with spin–orbit coupling, so its gap with that may be too wide."]}, "run_times": {"this_property": ["r²SCAN+rVV10 single point with electric field gradients (24 atoms, 60 k-points, spin-polarised): 3.0 min on 16 vCPUs (Intel Xeon).", "r²SCAN+rVV10 single point (24 atoms, 60 k-points, spin-polarised): 95 s on 16 vCPUs (Intel Xeon).", "Together these used 74 vCPU-minutes."]}}